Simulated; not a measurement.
{"property": "core-level binding energies and their shifts (XPS)", "surface": "bare Pd(111)", "species": "What this step leaves on the surface.", "step": "Dissociative adsorption, on bare Pd(111): MoCl₅ dissociates at its bond to Cl", "equation": "MoCl₅ → MoCl₄* + Cl*", "notation": "A star marks what is bound to the surface.", "molecules": ["MoCl₅, molybdenum pentachloride"], "structure_from": "r²SCAN+rVV10 in our DFT code relaxed it, after a search with a learned potential. In that functional the step's energy is -4.14 eV, where a negative one is downhill. That doesn't show that the step occurs, and the product may have lower forms.", "series": ["Core levels after a step on several surfaces: MoCl₅ dissociates at its bond to Cl, changing the surface", "Core levels after a step on bare Pd(111): MCl₅ dissociates at its bond to Cl, changing the central atom M", "Core levels after a step on bare Pd(111): a precursor of Mo dissociates at its bond to Cl, changing the rest of the precursor"], "slab": "The slab was cut from the bulk crystal, with 4 atomic layers. The lowest 2 are held at the bulk's places. Here its cell has 64 Pd, Mo and 5 Cl in all, on 1.05 nm², which makes 0.95 of the added species per nm².", "definition": "A binding energy is the energy that takes one electron out of that atom's core shell, with the other electrons relaxed and the nuclei held, as in the main line of an X-ray photoelectron spectrum (XPS). It counts from the Fermi level. For a shift from a gas, the clean face's work function is added. A shift is this line less the other, so that a positive one is a higher binding energy. Its initial-state part is the change in the depth of the shell's Kohn–Sham level without a hole, and its final-state part is the rest, which is negative where the hole is better screened. Satellites, multiplets and vibrations are left out.", "method": "Plane-wave PAW DFT in VASP 6.6.1, in r²SCAN, RPBE and PBEsol, all on that one structure, with a cutoff of 450 eV, real-space projectors, Gaussian smearing of 0.15 eV, a shifted 3×3 mesh, and the Coulomb kernel cut off across the vacuum. The PAW files are Pd, Mo_sv and Cl_GW. Each energy is the difference of two self-consistent total energies, with and without the hole (ΔSCF). The hole is spherical and has no spin, and the rest of the core is frozen. The runs are spin-polarised, with a free moment. The electron goes to the Fermi level. Our own classical correction, for a charge and its mirror image with the calculated dipole, takes out the repulsion of the hole's periodic images. Charges are Bader's, from critic2, and count the hole's own. They're only a rough guide to a shift, since a hole makes its atom's basin swell, and the border between two atoms of one element moves easily. So a species' gain of Bader electrons overstates what the hole draws from the slab, most of all where its atom is bonded to the surface. A bond here is a distance within about 0.4 Å of the sum of two covalent radii.", "scale": "The calculation gives only differences, so each functional is made to match one measured line of each element, which no shift depends on: Mo 3d5/2 at 227.9 eV from the Fermi level in molybdenum (as given by the X-Ray Data Booklet); Cl 2p3/2 at 207.39 eV in HCl gas (as given by Beach, 1985); Pd 3d5/2 at 335.08 eV from the Fermi level in palladium (as given by NIST Technical Note 1289).", "known_errors": "Our lab check was on faces of metals, clean and with atoms or small molecules. r²SCAN missed 19 measured shifts of the substrate's own top atoms by 0.07 eV on average, or 20% of their mean size (RPBE by 0.06 eV and PBEsol by 0.06 eV), and by 0.1 at most, and had the right sign in 15 of the 15 of 0.2 eV or more. It missed 34 binding energies by 0.20 eV on average, or 0.05% (RPBE by 0.26 eV and PBEsol by 0.27 eV), and by 0.7 at most. In a change of those from one species or surface to another it missed by 0.29 eV, or 23% of the changes' mean size. That met our own marks. It had no case like this one, with such a species on this sort of substrate, so these values' errors may be larger. A transition metal's own line in a compound is less sure: r²SCAN missed 6 measured shifts of Ti, Cr, Fe and Co between gases by 0.45 eV on average, or 18% (HSE06 by 0.30 eV). The scale of Mo is set in a metallic crystal, and carries over to other materials less well. On such scales r²SCAN's binding energies of gases were off from measurements by -0.1 to +0.1 eV for Sn, -1.2 to -0.3 eV for Ti, -1.1 to -0.3 eV for Cr, +0.3 to +0.4 eV for Fe and +0.2 to +0.9 eV for Co (at most 0.3%), and no other element was tested. A distance between such a line and another element's has that error too, and shifts between like compounds should be surer. On the molecules by which we chose the PAW files, r²SCAN's shifts differed on average from those of all-electron PySCF, whose whole core relaxes, by 0.17 eV for Mo (3%; 4 molecules; 0.04 eV in the final-state part alone), 0.09 eV for Cl (3%; 7 molecules; 0.03 eV in the final-state part alone) and 0.12 eV for Pd (in a shift of only 0.0; 2 molecules; 0.01 eV in the final-state part alone). In tests on Al, Cu or Ru, a line moved by 0.02 eV on average and 0.07 at most with the holes twice as far apart, at the same coverage (6 holes, in PBEsol); by 0.01 eV on average and 0.02 at most with a finer k-mesh (6 holes, in PBEsol); by 0.04 eV on average and 0.14 at most with a cutoff of 600 eV and exact projectors (6 holes, in r²SCAN). At the top of a tall species the holes' distance moved one by 0.11 eV. No thicker slab of a metal was tested. No shift of a surface species from a free molecule was checked against measurements, and such a one also has the error of the face's vacuum level. The lines are for this coverage, and include the field of the species in the other cells. In three PBEsol tests outside metals, a quarter of the coverage moved a line by 0.14 to 0.37 eV, or 14 to 27% of the species' change to the vacuum level. A line also depends on its structure: bonds 0.02 Å shorter moved one molecule's Hf 4f by 0.22 eV.", "substrate": {"about": "Its own lines are of a hole in a supercell of 64 atoms of the bulk crystal, at the slab's calculated lattice. The scales' crystals have lattices of their own, so even a pure metal's line can differ a little from the one that sets its scale.", "binding_energy_eV": {"Pd 3d5/2": {"r²SCAN": 335.09, "RPBE": 335.09, "PBEsol": 335.09}}, "clean_face's_work_function_eV": {"r²SCAN": 5.28, "RPBE": 5.08, "PBEsol": 5.4}, "work_function_with_the_species_in_r²SCAN_eV": 5.45}, "lines": [{"line": "Mo 3d5/2", "atom": "Mo1", "which_is": "Mo in Cl4Mo, bonded to 4 Cl, and to 4 Pd of the surface", "atoms_like_it_with_itself": 1, "bond_lengths_ang": {"Cl": [2.4, 2.41, 2.43, 2.43], "surface Pd": [2.5, 2.5, 2.81, 3.24]}, "height_over_the_clean_face's_outermost_heavy_atom_ang": 1.9, "binding_energy_eV": {"r²SCAN": null, "RPBE": null, "PBEsol": null}}, {"line": "Cl 2p3/2", "atom": "Cl2", "which_is": "Cl, bonded to 3 Pd of the surface", "atoms_like_it_with_itself": 1, "bond_lengths_ang": {"surface Pd": [2.43, 2.44, 2.44]}, "height_over_the_clean_face's_outermost_heavy_atom_ang": 1.8, "binding_energy_eV": {"r²SCAN": 197.93, "RPBE": 198.04, "PBEsol": 198.1}, "shifts": [{"from": "free HCl's Cl bonded to H", "eV": {"r²SCAN": -4.18, "RPBE": -4.27, "PBEsol": -3.89}, "initial-state_part_in_r²SCAN_eV": 0.57, "final-state_part_in_r²SCAN_eV": -4.75}], "in_r²SCAN": {"bader_charge_without_and_with_the_hole_e": [-0.38, 0.01], "species'_gain_of_bader_electrons_with_the_hole": 0.69, "correction_for_the_hole's_images_already_included_eV": 0.0}}, {"line": "Cl 2p3/2", "atom": "Cl3", "which_is": "Cl in Cl4Mo, bonded to Mo, and to Pd of the surface", "atoms_like_it_with_itself": 4, "bond_lengths_ang": {"Mo": [2.43], "surface Pd": [2.64]}, "height_over_the_clean_face's_outermost_heavy_atom_ang": 2.4, "binding_energy_eV": {"r²SCAN": null, "RPBE": null, "PBEsol": null}, "in_r²SCAN": {"range_of_the_like_atoms'_initial-state_shifts_from_this_one_eV": [0.0, 0.12]}}, {"line": "Pd 3d5/2", "atom": "Pd4", "which_is": "surface Pd bonded to 9 Pd, and to Cl of the species", "atoms_like_it_with_itself": 7, "bond_lengths_ang": {"Pd": "2.72 to 2.87", "species Cl": [2.56]}, "height_over_the_clean_face's_outermost_heavy_atom_ang": 0.1, "binding_energy_eV": {"r²SCAN": 334.95, "RPBE": 334.93, "PBEsol": 334.93}, "shifts": [{"from": "the substrate's own line", "eV": {"r²SCAN": -0.14, "RPBE": -0.15, "PBEsol": -0.15}, "initial-state_part_in_r²SCAN_eV": -0.28, "final-state_part_in_r²SCAN_eV": 0.14}], "in_r²SCAN": {"bader_charge_without_and_with_the_hole_e": [0.08, 0.25], "range_of_the_like_atoms'_initial-state_shifts_from_this_one_eV": [-0.1, 0.06], "correction_for_the_hole's_images_already_included_eV": 0.0}}, {"line": "Pd 3d5/2", "atom": "Pd5", "which_is": "surface Pd bonded to 9 Pd, and to Mo of the species", "atoms_like_it_with_itself": 2, "bond_lengths_ang": {"Pd": "2.73 to 2.83", "species Mo": [3.24]}, "height_over_the_clean_face's_outermost_heavy_atom_ang": 0.0, "binding_energy_eV": {"r²SCAN": 334.8, "RPBE": 334.79, "PBEsol": 334.79}, "shifts": [{"from": "the substrate's own line", "eV": {"r²SCAN": -0.28, "RPBE": -0.29, "PBEsol": -0.29}, "initial-state_part_in_r²SCAN_eV": -0.47, "final-state_part_in_r²SCAN_eV": 0.19}], "in_r²SCAN": {"bader_charge_without_and_with_the_hole_e": [0.05, 0.24], "range_of_the_like_atoms'_initial-state_shifts_from_this_one_eV": [0.0, 0.2], "correction_for_the_hole's_images_already_included_eV": 0.0}}, {"line": "Pd 3d5/2", "atom": "Pd6", "which_is": "surface Pd bonded to 9 Pd, and to Mo of the species", "atoms_like_it_with_itself": 2, "bond_lengths_ang": {"Pd": "2.66 to 2.80", "species Mo": [2.5]}, "height_over_the_clean_face's_outermost_heavy_atom_ang": -0.1, "binding_energy_eV": {"r²SCAN": null, "RPBE": null, "PBEsol": null}}], "agreement_of_the_functionals": {"shifts_whose_sign_they_agree_on": 3, "shifts_whose_sign_they_disagree_on": 0, "their_mean_span": "0.13 eV, or 9% of the shifts' mean size"}, "clean_face's_top_atoms'_binding_energies_in_r²SCAN_eV": ["Pd bonded to 9 Pd, 0.0 Å deep: 334.83", "Pd bonded to 12 Pd, 2.2 Å deep: 335.02"], "structure": {"about": "In Å, with z along the outward normal. The atoms with lines are numbered, and the rest of the species and the slab's nearest atoms follow.", "cell_ang": [[11.004, 0.0, 0.0], [-5.502, 9.529, 0.0], [0.0, 0.0, 20.0]], "atoms": ["Mo1 0.00 0.00 0.00", "Cl2 -4.64 2.68 -0.10", "Cl3 0.69 -2.29 0.44", "Pd4 -3.24 -1.31 -1.79", "Pd5 2.28 -1.31 -1.90", "Pd6 0.90 1.10 -2.05", "Cl -0.55 2.29 0.49", "Cl -2.26 -0.67 0.49", "Cl 2.33 0.54 0.44", "Pd -6.06 3.50 -1.89", "Pd -4.64 1.02 -1.89", "Pd -3.20 3.50 -1.89", "Pd -0.50 -1.33 -2.05", "Pd -0.48 3.46 -1.79", "Pd 0.86 -3.64 -1.82", "Pd 3.58 1.08 -1.82", "Pd 2.27 1.89 -4.20", "Pd -0.52 1.89 -4.20", "Pd -1.81 1.04 -1.88", "Pd 0.89 -0.51 -4.24", "Pd -1.91 -3.68 -1.94", "Pd 3.65 -3.67 -1.92", "Pd 5.00 -1.33 -1.92", "Pd 2.23 3.49 -1.94", "Pd 2.25 -2.89 -4.16", "Pd 3.62 -0.50 -4.16", "Pd -4.64 -3.68 -1.92", "Pd -3.26 -2.87 -4.15", "Pd -4.62 -0.49 -4.12", "Pd -1.90 -0.49 -4.20"]}, "run_times": ["the ground state of a slab in VASP, in PBEsol and then RPBE and then r²SCAN (70 atoms): 4,479 s on 16 vCPUs (AMD EPYC).", "a core hole of a slab in VASP, in PBEsol and then RPBE and then r²SCAN, 6 runs (70 atoms): 4,494 to 8,520 s each on 16 vCPUs (AMD EPYC, Intel Xeon)."]}